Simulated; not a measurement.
{"formula": "Sr2AuSn", "space_group": "P2_1/m", "property": "orbital make-up of the electronic states", "method": {"name": "r²SCAN, with Löwdin's projections of the states", "program": "our DFT code", "known_error": "In our tests on 61 crystals, our DFT code and VASP agreed within 0.05 eV on a centre and 1 point on a share nine times in ten, but another choice of orbitals often changes a share by 10 to 60% of itself, and typically moves a centre by 0.1 eV, or by 0.3 for an early metal's d and 0.7 for a metal's p."}, "notes": ["Our DFT code projects the states on free atoms' orbitals, made orthogonal by Löwdin's method, and our own script averages over energy, so counts and shares are approximate.", "A shell's centre is the mean energy of the middle 80% of its filled states, over all its element's atoms, and its marks are the means around their 10% and 90% points. Its count includes its share of the bonds, so a formally empty shell has one too.", "Energies are from the Fermi level, and states are counted down to −12 eV, or −17 for Sn 5s and Sn 5p. A shell may have gaps between its marks, so its centre is a mean and needn't be a level. Weight in a distant band can pull a mark far out, and the centre too.", "Densities of states are of both spins, and are converged to about 5%, except beside narrow peaks and in dips. Those at the Fermi level are averaged over about 0.1 eV, so beside a steep edge they take in its tail.", "The rest of the states lies in shells that aren't named, such as most elements' outer s, or in no orbital, as between the atoms. Most metals' empty p shells aren't projected on, so their neighbours' counts and shares take in part of that weight.", "The empty d shell of Sr is projected on for the shares, and not for the counts.", "The d shell of Sr is wide enough to take in part of the neighbours' states, so its weight at the Fermi level can be too high.", "These states are calculated without spin–orbit coupling, which would split Au 5d and Sn 5p."], "values": {"filled_shells": {"Au 5d": {"electrons_per_atom": 9.8, "centre_eV": -4.42, "lower_mark_eV": -4.7, "upper_mark_eV": -4.0}, "Sn 5s": {"electrons_per_atom": 1.7, "centre_eV": -7.02, "lower_mark_eV": -7.9, "upper_mark_eV": -3.3}, "Sn 5p": {"electrons_per_atom": 4.0, "centre_eV": -1.49, "lower_mark_eV": -4.4, "upper_mark_eV": -0.4}}, "states_at_the_fermi_level_per_eV_per_atom": 0.56, "mean_states_per_eV_per_atom_in_ranges_from_the_fermi_level": {"−1.5 to 0 eV": 0.63, "−0.3 to 0 eV": 0.46, "0 to 0.3 eV": 0.62, "0 to 1.5 eV": 0.53}, "shares_at_the_fermi_level_percent": {"Sr 4d": 38, "Sn 5p": 38, "Au 5d": 3, "Sn 5s": 1, "the rest": 20}, "states_at_the_fermi_level_per_eV_per_atom_of_its_element": {"Sr 4d": 0.43, "Au 5d": 0.059, "Sn 5s": 0.025, "Sn 5p": 0.85}}, "structure": {"cell": {"a": 6.322, "b": 4.818, "c": 9.033, "beta": 109.52}, "sites": [["Sr", "2e", 0.1991, 0.25, 0.4225], ["Sr", "2e", 0.7222, 0.25, 0.9357], ["Au", "2e", 0.1619, 0.25, 0.7852], ["Sn", "2e", 0.6379, 0.25, 0.2863]], "relaxed_in": "r²SCAN", "starting_structure": "a calculated one from the Alexandria database"}, "ground_state": {"method": "r²SCAN", "program": "our DFT code", "energy_above_hull_meV_per_atom": 54, "magnetic_order": "none"}, "notes_on_the_results": {"notes": ["Within 1.5 eV of the Fermi level the density of states, per eV and atom and averaged over about 0.1 eV, is highest (0.94) at −0.75 eV. It stays above half of that from −1.18 to −0.23 eV. Within 1.5 eV of the Fermi level it is lowest (0.12) at +0.60 eV."]}, "run_times": {"this_property": ["Our DFT code, r²SCAN single point with density of states, 2 runs (8 atoms, 192 k-points, 1,232-point k-mesh for the density of states): 81 s to 1.8 min each on 16 vCPUs (Intel Xeon).", "Of these, the runs added for the analysis of the shells (methods run: r²SCAN) used 22 vCPU-minutes.", "Of these, the runs added for the analysis of the Fermi level (methods run: r²SCAN) used 28 vCPU-minutes.", "A calculation may also rest on runs that weren't added for it."]}}